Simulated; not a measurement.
{"formula": "CoGa2IrO8", "space_group": "Cmmm", "property": "Bader charges", "method": {"name": "r²SCAN+U (U = 2.3 eV on Co), with Bader's analysis of the density", "program": "our DFT code", "known_error": "In our tests on over 100 crystals, our DFT code's and VASP's mean charges of an element differed by 0.01 e in the median, and by about 0.3 e at most, in perchlorates, where our DFT code's match a calculation with all the electrons."}, "notes": ["Sites are numbered by element in the order of the structure's list, and are given only where an element's atoms differ by 0.05 e or more.", "A Bader charge is not an oxidation state: in a salt it's usually smaller, and in an alloy it also counts how the atoms share the space.", "Our own script averages the atoms' charges, and gives any maximum of the density on a bond between two like atoms of a non-metal or metalloid to those atoms.", "Electrons between the atoms, as in an electride, count as an atom's unless the density has a maximum there.", "The values leave out spin–orbit coupling.", "The remaining notes are on the crystal's structure and ground state.", "r²SCAN+U can choose the wrong magnetic order, or give one to a crystal that really has none."], "caution": "The crystal's structure or ground state is in some doubt; see the notes after the results.", "structure": {"cell": {"a": 6.202, "b": 6.411, "c": 5.959}, "sites": [["Co", "2a", 0, 0, 0], ["Ga", "4l", 0, 0.5, 0.2404], ["Ir", "2d", 0, 0, 0.5], ["O", "4g", 0.2941, 0, 0], ["O", "4h", 0.303, 0, 0.5], ["O", "8n", 0, 0.1878, 0.2456]], "relaxed_in": "r²SCAN+U (U = 2.3 eV on Co)", "starting_structure": "a calculated one from the Alexandria database"}, "values": {"mean_charges_e": {"Co": 1.72, "Ga": 2.04, "Ir": 2.26, "O": -1.01}, "charges_of_unlike_sites_e": {"O1": -1.1, "O2": -1.05, "O3": -0.94}, "mean_basin_volumes_Å3": {"Co": 6.8, "Ga": 6.9, "Ir": 10.7, "O": 10.9}}, "ground_state": {"method": "r²SCAN+U", "program": "our DFT code", "energy_above_hull_meV_per_atom": 84, "magnetic_order": "antiferromagnetic"}, "notes_on_the_results": {"notes": ["The remaining notes are on the crystal's structure and ground state.", "The crystal comes out as a metal with its U, which suits insulators: a U favours moments, and an order of charges or orbitals that would open a gap can be missed."]}, "run_times": {"this_property": ["Our DFT code, r²SCAN+U single point with Bader charges (24 atoms, 360 k-points, spin-polarised): 55 s on 16 vCPUs (AMD EPYC)."]}}